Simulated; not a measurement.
{"formula": "Ni6Ga2H", "space_group": "Fm-3m", "property": "optical response and colour of a metal", "method": {"name": "r²SCAN", "program": "dft", "known_error": "In our tests on 21 metals, its reflectance near 633 nm missed the measured one by 4 percentage points in the median, but by 19 to 28 in copper, TiN and AuAl₂, and in an earlier test by 38 in VN."}, "notes": ["The spectrum is that of independent particles, without local fields or spin–orbit coupling. The free electrons' damping isn't calculated, but taken as 0.1 eV. The transitions between bands are smeared by 0.1 eV, and their lifetimes, which would smooth peaks and dips, are left out.", "A reflectance is a flat surface's at normal incidence, and the colour is that of its mirror reflection in daylight. They and ε are means over polarisations. The film is free-standing and has that mean ε, and the sunlight is AM1.5G. The sphere is far smaller than the wavelength, and a value for a range is a mean over photon energy.", "These are the figures of the magnetic order that is given, and can change much with that order. The plasma energy and colour can be far off if the moments are false.", "The lowest plasmon is taken as the first energy at which ε₁ rises through zero with an ε₂ under 2, or under 5 if that zero is sharp. The strongest peak of energy loss can lie far higher. Over 8 eV ε₁ often grazes zero, so the plasmon can be many eV wide, and another zero could have counted. Its energy hasn't been tested against measurement."], "caution": "The crystal's structure or ground state is in some doubt; see the notes after the results.", "values": {"unscreened_plasma_energy_of_free_electrons_eV": 3.38, "lowest_plasmon_eV": 17.95, "interband_onset_eV": null, "reflectance_percent": {"450 nm": 59, "550 nm": 71, "633 nm": 70, "650 nm": 71}, "permittivity_at_633_nm": {"ε1": -15, "ε2": 25}, "interband_ε2": {"0.5 eV": 26, "0.75 eV": 35, "1 eV": 70, "1.25 eV": 80, "1.5 eV": 49, "2 eV": 23, "3 eV": 7.6, "5 eV": 6.3}, "plasmonic_quality_−ε1/ε2_at_633_nm": 0.62, "colour_CIELAB": {"L*": 87, "a*": -4, "b*": 8, "C*": 9}, "sunlight_absorbed_by_an_opaque_piece_percent": 32, "daylight_through_a_10_nm_film_percent": 21, "absorption_of_a_small_sphere_in_water_um2_per_um3": {"400 to 700 nm": 19, "700 to 1350 nm": 2.4}, "mean_interband_ε2_from_800_to_2500_nm": 56}, "structure": {"cell": {"a": 7.123}, "sites": [["Ni", "24e", 0.2531, 0, 0], ["Ga", "8c", 0.25, 0.25, 0.25], ["H", "4a", 0, 0, 0]], "relaxed_in": "r²SCAN", "starting_structure": "a guess, made by putting other elements into another crystal's structure, and relaxing or resizing it with learned potentials"}, "ground_state": {"method": "r²SCAN", "program": "dft", "energy_above_hull_meV_per_atom": 0, "magnetic_order": "ferromagnetic"}, "notes_on_the_results": {"notes": ["The mean ε₁ first rises through zero at 0.42 eV, but with an ε₂ of 37 that is too damped to count as a plasmon. The lowest zero that is sharp, or has little loss, is the plasmon at 17.95 eV.", "Up to 8 eV, the mean ε₂ of the transitions between bands has a local peak of 84 at 1.2 eV. It is already over 1 at 0.3 eV, the lowest energy that is looked at, so no onset is given. A clear window, in which it stays under 1 just above the plasmon, is looked for only where the plasmon lies under 5 eV.", "The absorption of a small sphere of it in water has no strong, clear peak between 0.5 and 5 eV, but rises to 58 μm² per μm³ by 5 eV. The sphere's plasmon needs ε₁ near −3.5 and a small ε₂.", "The remaining notes are on the crystal's structure and ground state.", "Learned potentials relaxed some other structures of this formula and put them higher, and DFT didn't calculate them, so one may still be lower.", "DFT often gives a metal weak moments that the real one lacks, so this one's may not be real."]}, "run_times": {"this_property": ["r²SCAN single point with independent-particle optics (9 atoms, 1,024 k-points, 132 bands, k·p interpolation between the k-points, spin-polarised): 58 s on 4 vCPUs (AMD EPYC)."]}}